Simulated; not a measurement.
{"formula": "ScTaNb2C4", "space_group": "P2/m", "property": "Bader charges", "method": {"name": "r²SCAN, with Bader's analysis of the density", "program": "our DFT code", "known_error": "In our tests on over 100 crystals, our DFT code's and VASP's mean charges of an element differed by 0.01 e in the median, and by about 0.3 e at most, in perchlorates, where our DFT code's match a calculation with all the electrons."}, "notes": ["A Bader charge is not an oxidation state: in a salt it's usually smaller, and in an alloy it also counts how the atoms share the space.", "Our own script averages the atoms' charges, and gives any maximum of the density on a bond between two like atoms of a non-metal or metalloid to those atoms.", "Electrons between the atoms, as in an electride, count as an atom's unless the density has a maximum there.", "The values leave out spin–orbit coupling."], "structure": {"cell": {"a": 5.512, "b": 3.179, "c": 5.512, "beta": 109.26}, "sites": [["Sc", "1a", 0, 0, 0], ["Ta", "1e", 0.5, 0.5, 0], ["Nb", "1f", 0, 0.5, 0.5], ["Nb", "1g", 0.5, 0, 0.5], ["C", "2m", 0.2549, 0, 0.7498], ["C", "2n", 0.2586, 0.5, 0.2562]], "relaxed_in": "r²SCAN", "starting_structure": "a calculated one from the Alexandria database"}, "values": {"mean_charges_e": {"Sc": 1.71, "Ta": 2.04, "Nb": 1.88, "C": -1.88}, "mean_basin_volumes_Å3": {"Sc": 8.6, "Ta": 11.0, "Nb": 10.9, "C": 12.4}}, "ground_state": {"method": "r²SCAN", "program": "our DFT code", "energy_above_hull_meV_per_atom": 5, "magnetic_order": "none"}, "run_times": {"this_property": ["Our DFT code, r²SCAN single point with Bader charges (8 atoms, 1,008 k-points): 9 s on 16 vCPUs (AMD EPYC)."]}}